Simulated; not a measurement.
{"formula": "MgVPd6", "space_group": "P4/mmm", "property": "magnetic moments under pressure", "method": {"name": "r²SCAN, from cells of slightly less and more volume with the shape and atoms relaxed, at 0 K", "program": "dft", "known_error": "In our tests of r²SCAN on three strongly magnetic metals, the net moment's fall with pressure was within 12% of the measured one in two of them, but three times too small in YFe₂, and in 29 crystals whose d ln m/d ln V was 1 or more, another meta-GGA found no magnetic order in half, and typically differed by a factor of two in the rest."}, "notes": ["The remaining notes are on the crystal's structure and ground state.", "r²SCAN can give a metal moments that are too large, or that the real one lacks, and can choose the wrong order."], "structure": {"cell": {"a": 3.896, "c": 7.802}, "sites": [["Mg", "1a", 0, 0, 0], ["V", "1b", 0, 0, 0.5], ["Pd", "1c", 0.5, 0.5, 0], ["Pd", "1d", 0.5, 0.5, 0.5], ["Pd", "4i", 0, 0.5, 0.259]], "relaxed_in": "r²SCAN", "starting_structure": "a calculated one from the Alexandria database"}, "values": {"log_moment_slope_with_log_volume": 3.33, "hydrostatic_bulk_modulus_GPa": 160}, "ground_state": {"method": "r²SCAN", "program": "dft", "energy_above_hull_meV_per_atom": 0, "magnetic_order": "antiferromagnetic"}, "notes_on_the_results": {"notes": ["With 2% less and more volume (steps of 0.02 in ln V), and the shape and atoms relaxed, in the same magnetic order, the pressure changes by +3.36 and −3.03 GPa, which is a bulk modulus of 160 GPa. Each 1% of volume changes a by 0.32% and c by 0.35%.", "The integral of the spin density's size, which is 0.24 μB per atom, changes by −7.10% when squeezed and by +6.21% when stretched, so d ln m/d ln V is 3.33."]}, "run_times": {"this_property": ["r²SCAN relaxation in a fixed cell, 5 runs (16 atoms, 392 k-points, spin-polarised): from 16 s (1 step) to 51 s (3 steps) on 16 vCPUs (AMD EPYC), summing to 3.0 min."]}}